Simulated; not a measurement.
{"formula": "C10H4Cl2N4S4", "space_group": "P2_1/c", "property": "orbital make-up of the electronic states", "method": {"name": "r²SCAN+rVV10, with Löwdin's projections of the states", "program": "our DFT code", "known_error": "In our tests on 61 crystals, our DFT code and VASP agreed within 0.05 eV on a centre and 1 point on a share nine times in ten, but another choice of orbitals often changes a share by 10 to 60% of itself, and typically moves a centre by 0.1 eV, or by 0.3 for an early metal's d and 0.7 for a metal's p."}, "notes": ["Our DFT code projects the states on free atoms' orbitals, made orthogonal by Löwdin's method, and our own script averages over energy, so counts and shares are approximate.", "A shell's centre is the mean energy of the middle 80% of its filled states, over all its element's atoms, and its marks are the means around their 10% and 90% points. Its count includes its share of the bonds, so a formally empty shell has one too.", "Energies are from the valence-band top, and states are counted down to −12 eV. A shell may have gaps between its marks, so its centre is a mean and needn't be a level. Weight in a distant band can pull a mark far out, and the centre too.", "The shares of the highest filled and the lowest empty state are means over any states that are degenerate with them. Those within 0.3 eV can differ, since a flatter band nearby can outweigh that state.", "The rest of the states lies in shells that aren't named, such as most elements' outer s, or in no orbital, as between the atoms."], "caution": "Some of these results are doubtful; see the notes after them.", "values": {"filled_shells": {"C 2p": {"electrons_per_atom": 2.5, "centre_eV": -5.76, "lower_mark_eV": -10.3, "upper_mark_eV": -1.6}, "H 1s": {"electrons_per_atom": 0.7, "centre_eV": -6.43, "lower_mark_eV": -10.5, "upper_mark_eV": -3.7}, "N 2p": {"electrons_per_atom": 3.3, "centre_eV": -4.59, "lower_mark_eV": -8.7, "upper_mark_eV": -1.5}, "S 3p": {"electrons_per_atom": 3.7, "centre_eV": -4.3, "lower_mark_eV": -8.5, "upper_mark_eV": -1.0}, "Cl 3p": {"electrons_per_atom": 5.0, "centre_eV": -4.32, "lower_mark_eV": -8.0, "upper_mark_eV": -2.7}}, "shares_within_0.3_eV_of_the_valence_band_top_percent": {"S 3p": 40, "C 2p": 38, "N 2p": 19, "Cl 3p": 1, "the rest": 2}, "shares_within_0.3_eV_of_the_conduction_band_bottom_percent": {"C 2p": 38, "N 2p": 33, "S 3p": 23, "Cl 3p": 2, "the rest": 5}, "shares_of_the_highest_filled_state_percent": {"S 3p": 46, "C 2p": 33, "N 2p": 18, "Cl 3p": 2, "the rest": 1}, "shares_of_the_lowest_empty_state_percent": {"C 2p": 37, "N 2p": 36, "S 3p": 19, "Cl 3p": 2, "the rest": 6}}, "structure": {"cell": {"a": 3.789, "b": 23.958, "c": 8.111, "beta": 116.87}, "sites": [["C", "4e", 0.0085, 0.038, 0.1342], ["C", "4e", 0.048, 0.6241, 0.2369], ["C", "4e", 0.0657, 0.6555, 0.0861], ["C", "4e", 0.2237, 0.5485, 0.5552], ["C", "4e", 0.2322, 0.5113, 0.687], ["H", "4e", 0.4183, 0.5191, 0.8328], ["H", "4e", 0.4149, 0.5848, 0.5994], ["N", "4e", 0.0104, 0.0715, 0.2729], ["N", "4e", 0.0879, 0.709, 0.0874], ["S", "4e", 0.1035, 0.7416, 0.2681], ["S", "4e", 0.0912, 0.6714, 0.4164], ["Cl", "4e", 0.0511, 0.6187, 0.9019]], "relaxed_in": "r²SCAN+rVV10", "starting_structure": "a measured one from the Crystallography Open Database"}, "ground_state": {"method": "r²SCAN+rVV10", "program": "our DFT code", "energy_above_hull_meV_per_atom": 327, "magnetic_order": "none"}, "notes_on_the_results": {"notes": ["What a shell has below the lowest energy that is counted, as in the 2s bands of N, O and F, is left out, so its count can be short. That limit may run through a band here, so the marks and centres of C 2p and H 1s may depend on it.", "The remaining notes are on the crystal's structure and ground state.", "Its volume ends 5% smaller than in the measured structure from which it began. The calculation leaves out thermal and zero-point expansion.", "In our tests on crystals of molecules, so narrow a gap in r²SCAN+rVV10 was typically 25 to 40% narrower than HSE06's, which may itself be too narrow."]}, "run_times": {"this_property": ["Our DFT code, r²SCAN+rVV10 single point with density of states (48 atoms, 84 k-points, 360-point k-mesh for the density of states): 81 s on 16 vCPUs (AMD EPYC)."]}}